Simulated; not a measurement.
{"formula": "Y2CuGe4O12", "space_group": "P-1", "property": "Bader charges", "method": {"name": "r²SCAN+U (U = 3 eV on Cu), with Bader's analysis of the density", "program": "our DFT code", "known_error": "In our tests on over 100 crystals, our DFT code's and VASP's mean charges of an element differed by 0.01 e in the median, and by about 0.3 e at most, in perchlorates, where our DFT code's match a calculation with all the electrons."}, "notes": ["Sites are numbered by element in the order of the structure's list, and are given only where an element's atoms differ by 0.05 e or more.", "A Bader charge is not an oxidation state: in a salt it's usually smaller, and in an alloy it also counts how the atoms share the space.", "Our own script averages the atoms' charges, and gives any maximum of the density on a bond between two like atoms of a non-metal or metalloid to those atoms.", "The remaining notes are on the crystal's structure and ground state.", "In our tests on ten oxides and oxychlorides of divalent Cu, the gap in r²SCAN with a U missed measured ones by 0.4 eV on average, and was from 1.0 too narrow to 0.4 too wide.", "r²SCAN+U can choose the wrong magnetic order, or give one to a crystal that really has none."], "caution": "The crystal's structure or ground state is in some doubt; see the notes after the results.", "structure": {"cell": {"a": 4.921, "b": 7.202, "c": 7.935, "alpha": 66.35, "beta": 87.09, "gamma": 77.44}, "sites": [["Y", "2i", 0.046, 0.7692, 0.4526], ["Cu", "1a", 0, 0, 0], ["Ge", "2i", 0.4203, 0.382, 0.7951], ["Ge", "2i", 0.4598, 0.1668, 0.2218], ["O", "2i", 0.2176, 0.4234, 0.6066], ["O", "2i", 0.2274, 0.0656, 0.3881], ["O", "2i", 0.2532, 0.7739, 0.1924], ["O", "2i", 0.2482, 0.0069, 0.7975], ["O", "2i", 0.2651, 0.3012, 0.0098], ["O", "2i", 0.4158, 0.6542, 0.7163]], "relaxed_in": "r²SCAN+U (U = 3 eV on Cu)", "starting_structure": "a calculated one from the Open Quantum Materials Database"}, "values": {"mean_charges_e": {"Y": 2.31, "Cu": 1.29, "Ge": 2.49, "O": -1.32}, "charges_of_unlike_sites_e": {"O1": -1.34, "O2": -1.36, "O3": -1.3, "O4": -1.3, "O5": -1.28, "O6": -1.35}, "mean_basin_volumes_Å3": {"Y": 12.6, "Cu": 10.6, "Ge": 7.8, "O": 15.4}}, "ground_state": {"method": "r²SCAN+U", "program": "our DFT code", "energy_above_hull_meV_per_atom": 19, "magnetic_order": "ferromagnetic", "kind_of_order_is_decided_in_this_method": false}, "notes_on_the_results": {"notes": ["The remaining notes are on the crystal's structure and ground state.", "The magnetic order is undecided, since the lowest states are too close to rank with confidence.", "The gap depends on the order: in r²SCAN+U and on the same k-points, another state, with opposed spins and no net moment, has a gap that is 0.10 eV wider."]}, "run_times": {"this_property": ["Our DFT code, r²SCAN+U single point with Bader charges (19 atoms, 192 k-points, spin-polarised): 65 s on 16 vCPUs (AMD EPYC)."]}}